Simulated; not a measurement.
{"formula": "Ti2VMo3", "space_group": "Cmmm", "property": "orbital make-up of the electronic states", "method": {"name": "r²SCAN, with Löwdin's projections of the states", "program": "our DFT code", "known_error": "In our tests on 61 crystals, our DFT code and VASP agreed within 0.05 eV on a centre and 1 point on a share nine times in ten, but another choice of orbitals often changes a share by 10 to 60% of itself, and typically moves a centre by 0.1 eV, or by 0.3 for an early metal's d and 0.7 for a metal's p."}, "notes": ["Our DFT code projects the states on free atoms' orbitals, made orthogonal by Löwdin's method, and our own script averages over energy, so counts and shares are approximate.", "A shell's centre is the mean energy of the middle 80% of its filled states, over all its element's atoms, and its marks are the means around their 10% and 90% points. Its count includes its share of the bonds, so a formally empty shell has one too.", "Energies are from the Fermi level, and states are counted down to −17 eV. A shell may have gaps between its marks, so its centre is a mean and needn't be a level. Weight in a distant band can pull a mark far out, and the centre too.", "Densities of states are of both spins, and are converged to about 5%, except beside narrow peaks and in dips. Those at the Fermi level are averaged over about 0.1 eV, so beside a steep edge they take in its tail.", "The rest of the states lies in shells that aren't named, such as most elements' outer s, or in no orbital, as between the atoms. Most metals' empty p shells aren't projected on, so their neighbours' counts and shares take in part of that weight."], "structure": {"cell": {"a": 4.469, "b": 12.983, "c": 6.297}, "sites": [["Ti", "2a", 0, 0, 0], ["Ti", "2d", 0, 0, 0.5], ["Ti", "4i", 0, 0.3337, 0], ["V", "4j", 0, 0.3332, 0.5], ["Mo", "4l", 0, 0.5, 0.2572], ["Mo", "8n", 0, 0.1705, 0.2598]], "relaxed_in": "r²SCAN", "starting_structure": "a calculated one from the Alexandria database"}, "values": {"filled_shells": {"Ti 3d": {"electrons_per_atom": 2.9, "centre_eV": -1.47, "lower_mark_eV": -3.3, "upper_mark_eV": -0.2}, "V 3d": {"electrons_per_atom": 3.9, "centre_eV": -1.56, "lower_mark_eV": -3.3, "upper_mark_eV": -0.3}, "Mo 4d": {"electrons_per_atom": 5.4, "centre_eV": -1.87, "lower_mark_eV": -3.5, "upper_mark_eV": -0.4}}, "states_at_the_fermi_level_per_eV_per_atom": 1.45, "mean_states_per_eV_per_atom_in_ranges_from_the_fermi_level": {"−1.5 to 0 eV": 1.4, "−0.3 to 0 eV": 1.59, "0 to 0.3 eV": 1.08, "0 to 1.5 eV": 0.61}, "shares_at_the_fermi_level_percent": {"Mo 4d": 42, "Ti 3d": 30, "V 3d": 13, "the rest": 15}, "states_at_the_fermi_level_per_eV_per_atom_of_its_element": {"Ti 3d": 1.32, "V 3d": 1.1, "Mo 4d": 1.23}}, "ground_state": {"method": "r²SCAN", "program": "our DFT code", "energy_above_hull_meV_per_atom": 83, "magnetic_order": "none"}, "notes_on_the_results": {"notes": ["Within 1.5 eV of the Fermi level the density of states, per eV and atom and averaged over about 0.1 eV, is highest (1.70) at −0.40 eV. Within 1.5 eV of the Fermi level it is lowest (0.36) at +1.40 eV."]}, "run_times": {"this_property": ["Our DFT code, r²SCAN single point with density of states (12 atoms, 486 k-points, 2,816-point k-mesh for the density of states): 45 s on 16 vCPUs (AMD EPYC)."]}}